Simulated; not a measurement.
{"formula": "Ca2PbCdCl8", "space_group": "P2/m", "property": "orbital make-up of the electronic states", "method": {"name": "r²SCAN+rVV10, with Löwdin's projections of the states", "program": "our DFT code", "known_error": "In our tests on 61 crystals, our DFT code and VASP agreed within 0.05 eV on a centre and 1 point on a share nine times in ten, but another choice of orbitals often changes a share by 10 to 60% of itself, and typically moves a centre by 0.1 eV, or by 0.3 for an early metal's d and 0.7 for a metal's p."}, "notes": ["Our DFT code projects the states on free atoms' orbitals, made orthogonal by Löwdin's method, and our own script averages over energy, so counts and shares are approximate.", "A shell's centre is the mean energy of the middle 80% of its filled states, over all its element's atoms, and its marks are the means around their 10% and 90% points. Its count includes its share of the bonds, so a formally empty shell has one too.", "In our tests against measurement (in arXiv:1505.05245 and arXiv:2007.11150), r²SCAN put the d states of Zn and Cd 1.6 to 3.2 eV too high.", "Energies are from the valence-band top, and states are counted down to −17 eV. A shell may have gaps between its marks, so its centre is a mean and needn't be a level. Weight in a distant band can pull a mark far out, and the centre too.", "The shares of the highest filled and the lowest empty state are means over any states that are degenerate with them. Those within 0.3 eV can differ, since a flatter band nearby can outweigh that state.", "The empty d shell of Ca is projected on for the shares, and not for the counts.", "The d shell of Ca is wide enough to take in part of the neighbours' states, so its weight in the filled states can be too high.", "These states are calculated without spin–orbit coupling, which would split Pb 6p.", "The remaining notes are on the crystal's structure and ground state.", "Without spin–orbit coupling, the gap in r²SCAN+rVV10 of a halide of Tl or Pb is typically about 10% too narrow.", "With spin–orbit coupling a gap in r²SCAN+rVV10 is usually too narrow, so it needn't be nearer the real one than the gap without."], "caution": "Some of these results are doubtful; see the notes after them.", "values": {"filled_shells": {"Pb 6s": {"electrons_per_atom": 2.0, "centre_eV": -5.73, "lower_mark_eV": -7.8, "upper_mark_eV": -0.3}, "Pb 6p": {"electrons_per_atom": 1.2, "centre_eV": null, "lower_mark_eV": null, "upper_mark_eV": -1.9}, "Cd 4d": {"electrons_per_atom": 10.0, "centre_eV": -7.02, "lower_mark_eV": -7.1, "upper_mark_eV": -6.5}, "Cl 3p": {"electrons_per_atom": 5.7, "centre_eV": -1.85, "lower_mark_eV": -3.2, "upper_mark_eV": -0.9}}, "shares_within_0.3_eV_of_the_valence_band_top_percent": {"Cl 3p": 78, "Pb 6s": 19, "Ca 3d": 1, "the rest": 1}, "shares_within_0.3_eV_of_the_conduction_band_bottom_percent": {"Pb 6p": 19, "Cl 3p": 15, "Ca 3d": 12, "the rest": 55}, "shares_of_the_highest_filled_state_percent": {"Cl 3p": 78, "Pb 6s": 20, "Ca 3d": 1, "the rest": 1}, "shares_of_the_lowest_empty_state_percent": {"Pb 6p": 18, "Cl 3p": 14, "Ca 3d": 8, "Pb 6s": 1, "the rest": 61}}, "structure": {"cell": {"a": 6.174, "b": 8.303, "c": 6.455, "beta": 90.13}, "sites": [["Ca", "2i", 0, 0.2581, 0], ["Pb", "1g", 0.5, 0, 0.5], ["Cd", "1h", 0.5, 0.5, 0.5], ["Cl", "2m", 0.2338, 0, 0.8609], ["Cl", "2n", 0.2465, 0.5, 0.8363], ["Cl", "4o", 0.2574, 0.2706, 0.3446]], "relaxed_in": "r²SCAN+rVV10", "starting_structure": "a calculated one from the Alexandria database"}, "ground_state": {"method": "r²SCAN+rVV10", "program": "our DFT code", "energy_above_hull_meV_per_atom": 36, "magnetic_order": "none"}, "notes_on_the_results": {"notes": ["Part of Pb 6p lies far down, among the s bands, which pull its lower mark down to −14.2 eV, and can pull its centre too, which comes out at −4.65 eV, so neither is given as a value.", "The rest of the states lies in shells that aren't named, such as most elements' outer s, or in no orbital, as between the atoms. At the conduction-band bottom it is so large that the named shells are a poor description. Most metals' empty p shells aren't projected on, so their neighbours' counts and shares take in part of that weight."]}, "run_times": {"this_property": ["Our DFT code, r²SCAN+rVV10 single point with density of states, 2 runs (12 atoms, 48 k-points, 567-point k-mesh for the density of states): 40 to 42 s each on 16 vCPUs (Intel Xeon).", "Of these, the runs added for the analysis of the shells (methods run: r²SCAN+rVV10) used 11 vCPU-minutes.", "Of these, the runs added for the analysis of the band edges (methods run: r²SCAN+rVV10) used 11 vCPU-minutes.", "A calculation may also rest on runs that weren't added for it."]}}